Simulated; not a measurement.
{"what": "The passage of one W atom through monolayer 1H-WSe₂ with two neighbouring Se vacancies in the upper face.", "series": ["Metals through monolayer 1H-WSe₂ with two neighbouring Se vacancies in the upper face (the metal changes)", "W through openings in monolayer 1H-WSe₂ (the opening changes)"], "method": "Plane-wave PAW DFT in our DFT code, with a smooth cutoff about 450 eV, Gaussian smearing of 0.01 eV, a dipole correction and a search for lower electronic states at each minimum and top. Structures, and every value that names no other method, are from r²SCAN+rVV10 on Γ alone, at its own lattice constant. The values of HSE06+rVV10, rev-vdW-DF2, RPBE are single points at those structures, and not their own minima or saddles. HSE06's rVV10 has our DFT code's own fitted damping. RPBE has no dispersion. Each value under energies includes the change that r²SCAN+rVV10 gave on a Γ-centred 3×3 k-mesh. The periodic cell is neutral, with one guest, and the sheet free-standing, with no substrate, metal film or field. Energies are static, with no zero-point or thermal terms, and with collinear spin and no spin–orbit coupling.", "search": "The learned potential PET-MAD-S 1.6 proposed the structures: it dropped the atom on up to ten spots of each face (or of one, where they're alike) and put it at 16 random places in the sheet, all within 2.3 Å of the defect's middle, and relaxed 14 ways through, of which 2 had their minima relaxed in DFT. The minima and tops given here were then relaxed in r²SCAN+rVV10, with every atom free and the cell fixed, the tops by a climbing elastic band. The atom was also dropped into the widest channel, and straight over the potential's best landing, in r²SCAN+rVV10 itself. The path is the lowest over all those hops, which may be joined through copies by symmetry. Hops that looked far lower than the highest weren't climbed. No path was tried on which the atom stays behind in place of one of the sheet's, so a lower route may exist.", "lab_check": "The barriers are unchecked, as we found no measured one for a metal's passage through a known opening. Against related measurements, mostly on supported sheets or bulk crystals, r²SCAN+rVV10 missed two of our marks. Taking a top under the free atom's energy plus 0.3 eV as passable, it gave 4 of 5 reported outcomes (3 of them inferred with DFT's help), but not the only one that was blocked, Au at bilayer silica. For K on graphene it gave a binding 46% (0.46 eV) stronger, and a height just over 7% lower, than those on graphite, against marks of 25% and 7%. It met our marks on 6 bond lengths in graphene's holes (1.2% off on average; 4 are EXAFS fits of N-doped carbon powders) and on adatoms' sites and magnetism (5 of 6 right, but not Co's site).", "known_errors": "The search can miss a lower path or minimum. A second one, with other random starts and twice the effort, moved 5 of 58 random cases' barriers by over 0.1 eV: one down by 0.4 eV (53%), and four up by 8 to 14%. Another learned potential led DFT to a barrier over 0.1 eV lower in 2 of 27 (by 4 to 5%), and to such a deeper minimum in 1 of 28 (by 7% of its binding). Cells about twice as large moved 10 barriers by 0.05 eV on average (1.5% of their mean, but 45% of the smallest), and their binding energies by up to 7%, though the cases that depend most on the k-mesh weren't among them. In 4 cases VASP, on the same structures, differed by up to 0.02 eV in the barrier (at most 8%) and up to 0.13 eV in the binding energy (29% of that one).", "definitions": "A minimum counts if the guest has pulled none of the sheet's atoms from its place and lies within 3.1 Å of the defect's axis, or else only where no other was found. A landing is the lowest such one that an atom dropped from that side relaxed into, which can lie within the sheet, or at which the proposed paths stopped at over 2.2 Å from the middle on that side, if the way from there has the same top. A barrier is the path's top over that landing, so it leaves out the energy to get away again afterwards. The binding energy is the free atom's and the empty sheet's, less that of the deepest minimum that counts, which needn't lie on the path. A height is over the sheet's middle plane, as that lies about the atom. The solid metal is bcc W.", "empty_sheet": {"cell": "W27Se52", "unstrained_lattice_constant_A": 3.299, "faces_are_alike": false, "widest_straight_channel_radius_to_the_nuclei_A": 1.67, "cell_moment_muB": {"r²SCAN+rVV10": 0.0, "HSE06+rVV10": 0.0, "rev-vdW-DF2": 0.0, "RPBE": 0.0}, "highest_filled_and_lowest_empty_level_from_the_upper_vacuum_eV": {"r²SCAN+rVV10": [-5.39, -4.25], "HSE06+rVV10": [-5.62, -4.1]}, "about": "This is the lowest form that was found from starts near the plain cut. One whose atoms have hopped to other sites could be lower.", "largest_move_as_the_opening_relaxed_A": 0.35}, "free_atom_moment_muB": {"r²SCAN+rVV10": 6.0, "HSE06+rVV10": 6.0, "rev-vdW-DF2": 6.0, "RPBE": 6.0}, "outcome": "On the way from below the atom meets a trap, out of which it has to climb about 1.6 eV in r²SCAN+rVV10, more than the barrier from that side. A negative barrier means that those single points put the top's structure under the landing's, so that they show no barrier at that structure. In r²SCAN+rVV10 the opening holds the atom 4.5 eV more tightly than the perfect sheet does, so getting away costs more than passing.", "energies": {"barrier_from_above_eV": {"r²SCAN+rVV10": 1.69, "rev-vdW-DF2": 1.74, "RPBE": 1.9}, "barrier_from_below_eV": {"r²SCAN+rVV10": 0.06, "HSE06+rVV10": -0.27, "rev-vdW-DF2": 0.1, "RPBE": 0.35}, "binding_energy_eV": {"r²SCAN+rVV10": 5.68, "HSE06+rVV10": 5.75, "rev-vdW-DF2": 6.21, "RPBE": 4.96}, "top_over_the_free_atom_eV": {"r²SCAN+rVV10": -3.99, "HSE06+rVV10": -4.23, "rev-vdW-DF2": -4.47, "RPBE": -3.06}, "deepest_minimum_over_the_solid_metal_eV": {"r²SCAN+rVV10": 2.68}, "top_over_the_solid_metal_eV": {"r²SCAN+rVV10": 4.37}, "deepest_minimum_over_an_adatom_on_the_perfect_sheet_eV": {"r²SCAN+rVV10": -4.5, "HSE06+rVV10": -4.58, "rev-vdW-DF2": -4.89, "RPBE": -4.38}, "top_over_an_adatom_on_the_perfect_sheet_eV": {"r²SCAN+rVV10": -2.81, "HSE06+rVV10": -3.05, "rev-vdW-DF2": -3.15, "RPBE": -2.48}}, "rates": {"about": "log₁₀ of the passages a second of an atom at the upper landing, by Arrhenius's law with an assumed, and not calculated, attempt frequency of 10¹³ per second. It leaves out getting away on the far side, and the atom's leaving by easier ways.", "at_100_C": {"r²SCAN+rVV10": -9.8, "HSE06+rVV10": -7.7, "rev-vdW-DF2": -10.5, "RPBE": -12.7, "spread_in_decades": 5.0}, "at_400_C": {"r²SCAN+rVV10": 0.3, "HSE06+rVV10": 1.5, "rev-vdW-DF2": 0.0, "RPBE": -1.2, "spread_in_decades": 2.8}}, "landing_from_above": {"height_A": 1.74, "nearest_neighbours_A": {"W": [2.39, 2.5, 2.79], "Se": [2.58, 2.84]}, "guest_hirshfeld_moment_muB": 0.0, "guest_bader_charge_e": 0.34, "largest_move_of_a_sheet_atom_A": 0.19, "cell_moment_muB": {"r²SCAN+rVV10": 0.0, "HSE06+rVV10": 0.0, "rev-vdW-DF2": 0.0, "RPBE": 0.0}, "highest_filled_and_lowest_empty_level_from_the_upper_vacuum_eV": {"r²SCAN+rVV10": [-4.79, -4.03], "HSE06+rVV10": [-5.01, -3.86]}}, "landing_from_below": {"nearest_neighbours_A": {"W": [2.28, 3.14, 3.14], "Se": [2.39, 2.39, 2.46]}, "guest_hirshfeld_moment_muB": 0.36, "guest_bader_charge_e": 0.99, "sheet_bonds_opened": ["Se–W from 2.49 to 3.81 Å", "Se–W from 2.49 to 3.81 Å", "Se–W from 2.51 to 3.92 Å"], "sheet_bonds_made": ["Se–W from 3.82 to 2.62 Å"], "largest_move_of_a_sheet_atom_A": 1.29, "cell_moment_muB": {"r²SCAN+rVV10": 2.0, "HSE06+rVV10": 2.0, "rev-vdW-DF2": 2.0, "RPBE": 2.0}, "highest_filled_and_lowest_empty_level_from_the_upper_vacuum_eV": {"r²SCAN+rVV10": [-4.93, -4.47], "HSE06+rVV10": [-5.21, -4.34]}}, "top_of_the_path": {"height_A": 0.34, "nearest_neighbours_A": {"Se": [2.5, 2.66, 2.69, 3.02], "W": [2.51, 2.51, 2.76, 2.98]}, "guest_hirshfeld_moment_muB": 0.41, "guest_bader_charge_e": 0.52, "sheet_bonds_opened": ["Se–W from 2.49 to 4.05 Å"], "sheet_bonds_made": ["Se–W from 4.19 to 2.65 Å"], "largest_move_of_a_sheet_atom_A": 1.48, "cell_moment_muB": {"r²SCAN+rVV10": 0.0, "HSE06+rVV10": 0.0, "rev-vdW-DF2": 0.0, "RPBE": 0.0}, "highest_filled_and_lowest_empty_level_from_the_upper_vacuum_eV": {"r²SCAN+rVV10": [-4.91, -4.38], "HSE06+rVV10": [-5.17, -4.27]}, "energy_of_bending_the_sheet_alone_eV": 4.19}, "path": {"about": "From above to below, in r²SCAN+rVV10, without the finer mesh. Energies count from the landing from above, and the images' include the smearing's entropy.", "steps": [{"minimum_eV": 0.0, "height_A": 1.74, "nearest_neighbours_A": {"W": [2.39, 2.5, 2.79], "Se": [2.58, 2.84]}}, {"hop": "climbed", "top_eV": 1.62, "images_height_A": [1.74, 1.41, 1.01, 0.85, 0.49, 0.34, 0.34], "images_eV": [0.0, 0.61, 0.75, 1.02, 1.4, 1.62, 1.59], "images_cell_moment_muB": [0.0, 0.0, 0.0, 0.0, 0.0, 0.0, 0.0]}, {"minimum_eV": 1.59, "height_A": 0.34, "nearest_neighbours_A": {"W": [2.49, 2.58, 2.83, 2.88], "Se": [2.51, 2.64, 2.66, 2.71]}}, {"hop": "climbed", "top_eV": 1.62, "images_height_A": [0.34, 0.29, -0.18, -0.53, -0.18, -0.33], "images_eV": [1.59, 1.62, 1.11, 0.76, 0.46, 0.41], "images_cell_moment_muB": [0.0, 0.0, 0.0, 0.0, 2.0, 2.0]}, {"minimum_eV": 0.41, "height_A": -0.33, "nearest_neighbours_A": {"W": [2.49, 2.94, 2.94, 3.17, 3.26], "Se": [2.51, 2.51, 2.58, 2.62]}}, {"hop": "climbed", "top_eV": 1.6, "images_height_A": [-0.33, -0.23, -0.84, -1.45, -1.55], "images_eV": [0.41, 0.04, 0.56, 1.6, 1.59], "images_cell_moment_muB": [2.0, 0.0, 0.0, 2.0, 2.0], "its_dips_relaxed": [{"minimum_eV": 0.0, "height_A": -0.26, "nearest_neighbours_A": {"W": [2.39, 3.14, 3.14, 3.2, 3.28, 3.29, 3.34], "Se": [2.5, 2.5, 2.55, 2.57]}}]}, {"minimum_eV": 1.59, "nearest_neighbours_A": {"W": [2.28, 3.14, 3.14], "Se": [2.39, 2.39, 2.46]}}], "crosses_this_far_from_the_axis_A": 1.9}, "structures": {"about": "Cartesian positions in Å, from r²SCAN+rVV10, of the guest and of 24 of the sheet's atoms about its way.", "cell": [[14.846, 8.572, 0.0], [-14.846, 8.572, 0.0], [0.0, 0.0, 17.0]], "empty": ["W 4.09 -3.31 -0.03", "W 2.30 -0.55 -0.15", "Se 3.95 -1.41 1.60", "Se 4.11 -1.41 -1.70", "Se -3.97 1.44 1.63", "Se -4.11 1.45 -1.69", "W -0.72 -0.41 -0.25", "Se 0.80 -1.45 -1.93", "W -2.35 2.32 -0.11", "Se -0.86 1.42 -1.93", "W 0.68 2.27 -0.15", "Se 2.18 1.26 1.59", "Se 2.45 1.41 -1.73", "Se 0.75 4.13 1.60", "Se 0.83 4.26 -1.70", "W -2.40 -3.26 -0.02", "Se -0.74 -4.16 1.63", "Se -0.80 -4.28 -1.69", "W 0.84 -3.19 -0.11", "Se 2.41 -4.18 1.62", "Se 2.46 -4.30 -1.70", "W -4.03 -0.44 -0.02", "Se -2.20 -1.27 1.57", "Se -2.45 -1.41 -1.76"], "landing_from_above": ["W 0.62 -0.85 1.49", "W 4.16 -3.34 -0.03", "W 2.44 -0.58 -0.20", "Se 4.04 -1.44 1.59", "Se 4.23 -1.50 -1.77", "Se -3.93 1.45 1.59", "Se -4.12 1.45 -1.71", "W -0.75 -0.45 -0.43", "Se 0.88 -1.49 -2.01", "W -2.34 2.40 -0.16", "Se -0.85 1.50 -1.98", "W 0.55 2.39 -0.09", "Se 2.09 1.27 1.65", "Se 2.38 1.47 -1.68", "Se 0.71 4.19 1.67", "Se 0.83 4.30 -1.68", "W -2.43 -3.31 -0.06", "Se -0.78 -4.16 1.64", "Se -0.81 -4.29 -1.69", "W 0.81 -3.15 -0.07", "Se 2.43 -4.17 1.63", "Se 2.48 -4.29 -1.65", "W -4.03 -0.44 -0.06", "Se -2.18 -1.31 1.53", "Se -2.58 -1.49 -1.86"], "landing_from_below": ["W -0.48 -0.28 -1.38", "W 4.13 -3.36 -0.05", "W 2.39 -0.76 -0.20", "Se 3.97 -1.47 1.61", "Se 4.22 -1.48 -1.77", "Se -3.94 1.46 1.57", "Se -4.15 1.46 -1.71", "W -0.15 -0.09 0.86", "Se 1.16 -1.76 -2.30", "W -2.35 2.42 -0.18", "Se -0.95 1.88 -2.30", "W 0.53 2.45 -0.20", "Se 2.05 1.18 1.51", "Se 2.36 1.36 -1.71", "Se 0.72 4.17 1.61", "Se 0.83 4.40 -1.77", "W -2.40 -3.29 -0.06", "Se -0.71 -4.14 1.57", "Se -0.80 -4.32 -1.71", "W 0.92 -3.25 -0.18", "Se 2.43 -4.21 1.61", "Se 2.53 -4.42 -1.71", "W -4.05 -0.43 -0.06", "Se -2.26 -1.30 1.61", "Se -2.57 -1.48 -1.89"], "top_of_the_path": ["W -0.21 -1.46 0.35", "W 4.15 -3.40 -0.07", "W 2.39 -0.64 -0.10", "Se 4.01 -1.51 1.61", "Se 4.16 -1.46 -1.71", "Se -3.82 1.47 1.59", "Se -4.15 1.40 -1.70", "W -1.68 0.57 0.30", "Se 0.93 -1.65 -1.86", "W -2.52 2.82 -0.27", "Se -0.97 1.62 -1.86", "W 0.64 2.33 -0.09", "Se 2.21 1.25 1.58", "Se 2.37 1.36 -1.67", "Se 0.69 4.18 1.61", "Se 0.82 4.27 -1.70", "W -2.48 -3.38 0.06", "Se -0.66 -4.17 1.62", "Se -0.83 -4.35 -1.73", "W 1.06 -3.55 -0.23", "Se 2.56 -4.35 1.60", "Se 2.68 -4.49 -1.85", "W -4.18 -0.58 0.07", "Se -2.38 -1.46 1.88", "Se -2.23 -1.34 -1.41"]}, "run_times": ["relaxation with r²SCAN+rVV10 in our DFT code (3 atoms): 8 s on 8 vCPUs (AMD EPYC).", "starting structures, relaxed by the learned potential PET-MAD-S 1.6 (79 atoms): 58 s on 4 vCPUs (AMD EPYC).", "r²SCAN+rVV10 relaxations in our DFT code, with searches for lower electronic states, 32 runs (79 to 80 atoms): 139 to 2,991 s each on 16 vCPUs (AMD EPYC, Intel Xeon).", "a search for resting places and paths, by the learned potential PET-MAD-S 1.6 (80 atoms): 1,790 s on 8 vCPUs (AMD EPYC).", "r²SCAN+rVV10 climbing elastic band in our DFT code, with a search for lower electronic states at its top, 3 runs (80 atoms): 1,484 to 2,889 s each on 16 vCPUs (AMD EPYC).", "single points in our DFT code, with searches for lower electronic states, by r²SCAN+rVV10, rev-vdW-DF2, RPBE, 5 runs (1 to 80 atoms): 36 to 1,247 s each on 16 vCPUs (AMD EPYC).", "HSE06+rVV10 single point in our DFT code, started from r²SCAN+rVV10's, with searches for lower electronic states, 5 runs (1 to 80 atoms): 16 to 56 s each on one H200.", "single points in our DFT code, with searches for lower electronic states, by r²SCAN+rVV10 (79 atoms): 363 s on 16 vCPUs (AMD EPYC).", "r²SCAN+rVV10 relaxation of the solid metal in our DFT code (1 atoms): 9 s on 8 vCPUs (AMD EPYC)."]}